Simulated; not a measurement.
{"formula": "Zr2TiPt4Sb4", "space_group": "I-42m", "property": "electronic permittivity and Born charges", "method": {"name": "HSE06 perturbation theory, with the ions held, on the structure from r²SCAN", "program": "dft", "known_error": "In our tests of HSE06 on 19 crystals without moments, the electronic permittivity was typically 2% from the measured one, and at worst 35% too low."}, "notes": ["The indices and the reflectance, at normal incidence, hold well below the gap and above the vibrations, and the polarisability is by Clausius and Mossotti's relation. A single permittivity is a mean over directions, and the single index and the reflectance follow from the mean electronic permittivity. The principal indices are listed lowest first, and the birefringence is their spread.", "Tensors have x along a and y in the plane of a and b, and a Born tensor is that of the atom at its site's listed position, with a row for each direction of the field. An element's sites are numbered in the structure's order.", "The structure's stability wasn't tested in HSE06.", "The values leave out spin–orbit coupling."], "caution": "Some of these results are doubtful; see the notes after them.", "values": {"electronic_permittivity": 15.6, "refractive_index": 3.94, "principal_refractive_indices": [3.884, 3.973, 3.973], "birefringence": 0.088, "reflectance_below_the_gap": 0.355, "electronic_polarisability_Å3_per_formula_unit": 49.1, "electronic_permittivity_tensor": [[15.8, 0, 0], [0, 15.8, 0], [0, 0, 15.1]], "born_charges_e": [{"site": "Zr", "mean": 2.47, "tensor": [[2.41, 0.43, 0], [-0.43, 2.41, 0], [0, 0, 2.57]]}, {"site": "Ti", "mean": 2.87, "tensor": [[3.03, 0, 0], [0, 3.03, 0], [0, 0, 2.53]]}, {"site": "Pt", "mean": -3.32, "tensor": [[-3.31, 0.17, -0.04], [0.17, -3.31, -0.04], [-0.45, -0.45, -3.32]]}, {"site": "Sb1", "mean": 1.28, "tensor": [[1.48, 0, 0], [0, 1.22, 0], [0, 0, 1.14]]}, {"site": "Sb2", "mean": 1.45, "tensor": [[1.35, 0.19, 0], [0.19, 1.35, 0], [0, 0, 1.66]]}]}, "structure": {"cell": {"a": 6.315, "c": 12.45}, "sites": [["Zr", "4d", 0, 0.5, 0.25], ["Ti", "2a", 0, 0, 0], ["Pt", "8i", 0.2294, 0.2294, 0.127], ["Sb", "4c", 0, 0.5, 0], ["Sb", "4e", 0, 0, 0.2682]], "relaxed_in": "r²SCAN", "starting_structure": "a calculated one from the Open Quantum Materials Database"}, "ground_state": {"method": "r²SCAN", "program": "dft", "energy_above_hull_meV_per_atom": 4, "magnetic_order": "none"}, "notes_on_the_results": {"notes": ["Where the gap without exact exchange is narrow or closed, as it is here, HSE06's electronic permittivity can be far off.", "The remaining notes are on the crystal's structure and ground state.", "Without spin–orbit coupling, a narrow gap in r²SCAN of a compound of Sb, Te, Hg or Tl can be too wide as well as too narrow."]}, "run_times": {"this_property": ["HSE06 single point (11 atoms, 32 k-points): 25 s on 16 vCPUs (AMD EPYC).", "HSE06 DFPT permittivity and Born charges with their ground state (11 atoms, 32 k-points, further k-points of its own for the field's response): 2.1 min on 16 vCPUs (AMD EPYC).", "Together these used 40 vCPU-minutes."]}}